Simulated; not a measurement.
{"formula": "MoS2", "space_group": "R3m", "property": "a dopant's or impurity's charge states, levels and formation energy", "of": {"defect": "Zr on Mo's site"}, "series": ["Guests on Mo's site in MoS2 (R3m)", "Zr on Mo's site in different crystals"], "results": {"r²SCAN+rVV10": {"method": {"name": "r²SCAN+rVV10 supercell at one k-point, searched from several starting structures in PBEsol, corrected for its size, and set against HSE06's band edges, with the energies of the states that are stable or nearly so from a larger supercell of 96 atoms at four k-points", "program": "VASP 6.6.1 for the supercells and the alignment of the band edges, and our DFT code for the host's permittivities, gap in HSE06 and competing phases, with our own scripts for the search, the relaxations and the size correction", "known_error": "As it's run here, against 33 measured levels of 4d and 5d metals on a site (21 in Si or Ge), this method was 0.18 eV off on average, or 14% of the gap (35% at worst), and mostly too high, where guessing mid-gap is 26% off. Any that it didn't find in the gap (5) count as at its edge. That passed our mark. The tests of the method as it's run here weren't blind: the calculation, and our rules for which values count, were refined after results on those cases had been seen, though nothing was fitted to them. Formation energies were checked only for 8 interstitial 3d metals in Si, and were 0.43 eV (16%) from measured ones on average, and mostly too low.", "formation_energies": "They are VASP's, all lowered by 0.04 eV, which is our DFT code's difference from it on single points at a charge of −2, each with its own elements. That is because VASP's PAW files here are lighter."}, "values": {"host_band_gap_in_HSE06_eV": 1.43, "stable_charges": [0, -1, -2], "further_charges_may_be_stable": true, "transition_levels": [{"charges": "0/-1", "above_valence_band_eV": null, "below_conduction_band_eV": null}, {"charges": "-1/-2", "above_valence_band_eV": 0.61, "below_conduction_band_eV": 0.82}], "formation_energy_with_fermi_level_at_valence_band_top_eV": {"0": null, "-1": 1.88, "-2": 2.49}, "formation_energy_with_fermi_level_in_mid_gap_eV": 1.07, "growth_for_these_energies": {"favours_the_defect": "most", "chemical_potentials_from_elements_at_0_K_eV": {"Zr": -2.75, "Mo": -0.32}, "in_equilibrium_with": ["solid ZrS₂ from the Materials Project"]}, "unpaired_electrons": {"-1": 1, "-2": 0}, "capture_of_a_carrier": {"check_of_the_relaxation_energy": {"method": "r²SCAN+rVV10 in VASP, on its own structures, corrected for each cell's size", "in_the_first_supercell_at_one_k_point_eV": 0.03, "in_96_atoms_with_four_k_points_eV": 0.01}, "charge_before": -1, "captures": "electron", "zero_phonon_line_eV": 0.82, "relaxation_energy_eV": 0.03, "mean_phonon_energy_meV": null, "huang_rhys_factor": null, "classical_barrier_to_nonradiative_capture_eV": null, "emission_peak_if_radiative_eV": 0.79, "emission_width_at_300_K_eV": 0.09}}, "bader_charges": {"method": "Bader's partition of r²SCAN+rVV10's density in our DFT code, on VASP's structures and spins, in units of e. They are usually much smaller than formal charges.", "by_the_cell's_charge": {"−1": {"guest": 1.88, "atom_that_it_replaces": 1.33, "nearest_neighbours": [{"element": "S", "count": 6, "mean_charge": -0.79, "in_the_perfect_crystal": -0.66}]}, "−2": {"guest": 1.85, "atom_that_it_replaces": 1.33, "nearest_neighbours": [{"element": "S", "count": 6, "mean_charge": -0.81, "in_the_perfect_crystal": -0.66}]}}}, "second_code": {"method": "Our DFT code repeated the stable states in r²SCAN+rVV10 as single points on VASP's structures and spins, with its own PAW files and its own energies of the elements. It then searched each for a lower electronic state, with the spin free and the atoms held. The structures, the band edges, any change in a larger supercell and any hydrogen-like estimate are taken from the first calculation, so those aren't checked.", "levels_above_valence_band": {"(−1/−2)": {"VASP_eV": 0.61, "dft_eV": 0.59, "difference_as_percent_of_the_gap": -1.2}}, "formation_energy_from_the_elements_in_mid_gap": {"VASP_eV": -1.32, "dft_eV": -1.36, "difference_as_percent": -3.3}, "search_by_charge": {"−1": "It found no state more than 0.05 eV lower.", "−2": "It found no state more than 0.05 eV lower."}}, "g0w0": {"method": "Our DFT code ran G₀W₀ from r²SCAN, without spin–orbit coupling, on the host's own cell, with a k-mesh of 9×9×4, and on the defect's closed shells, with the supercell's 48 sites and one k-point. A closed shell's quasiparticle gives the level with the atoms held, and our own code corrects that for the cell's size, taking its charge as a point. It also adds the change that treating the layers as dielectric slabs makes to r²SCAN+rVV10's level in that cell. VASP's energy of the relaxation that follows is added where an electron leaves, and subtracted where one arrives. A level that takes several electrons at once is the mean of its steps. These levels weren't converged in the cell's size or checked against measurements, and a d or f level can depend strongly on the functional from which G₀W₀ starts.", "host's_gap_eV": 1.37, "levels": {"(−1/−2)": {"r²SCAN+rVV10's_level_as_percent_of_HSE06's_gap": 43, "G₀W₀'s_level_above_its_valence_band_eV": 0.57, "as_percent_of_its_gap": 42, "steps": [{"from_charge": -2, "to_charge": -1, "G₀W₀'s_level_with_the_atoms_held_eV": 0.47, "r²SCAN+rVV10's_relaxation_energy_eV": 0.02, "change_in_a_larger_supercell_eV": 0.08}]}}}}, "HSE06": {"method": {"name": "HSE06 supercell at one k-point, with the atoms relaxed from where r²SCAN+rVV10 left them after a search in PBEsol, and corrected for its size, with r²SCAN+rVV10's changes of energy in a larger supercell of 96 atoms at four k-points", "program": "Our DFT code, after the semilocal runs in VASP 6.6.1, with our own scripts for the search, the relaxations and the size correction", "known_error": "As it's run here, against 33 measured levels of 4d and 5d metals on a site (21 in Si or Ge), this method was 0.12 eV off on average, or 10% of the gap (32% at worst), and mostly too high, where guessing mid-gap is 26% off. Any that it didn't find in the gap (6) count as at its edge. That passed our mark. The tests of the method as it's run here weren't blind: the calculation, and our rules for which values count, were refined after results on those cases had been seen, though nothing was fitted to them."}, "values": {"host_band_gap_eV": 1.3, "stable_charges": [0, -1, -2], "further_charges_may_be_stable": true, "transition_levels": [{"charges": "0/-1", "above_valence_band_eV": null, "below_conduction_band_eV": null}, {"charges": "-1/-2", "above_valence_band_eV": 0.41, "below_conduction_band_eV": 0.88}], "capture_of_a_carrier": {"check_of_the_relaxation_energy": {"method": "r²SCAN+rVV10 in VASP, on its own structures, corrected for each cell's size", "in_the_first_supercell_at_one_k_point_eV": 0.03, "in_96_atoms_with_four_k_points_eV": 0.01}, "charge_before": -1, "captures": "electron", "zero_phonon_line_eV": 0.88, "relaxation_energy_eV": 0.02, "mean_phonon_energy_meV": null, "huang_rhys_factor": null, "classical_barrier_to_nonradiative_capture_eV": null, "emission_peak_if_radiative_eV": 0.86, "emission_width_at_300_K_eV": 0.08}}}, "DD-RSH-CAM": {"method": {"name": "DD-RSH-CAM supercell at one k-point, with the atoms relaxed from where r²SCAN+rVV10 left them after a search in PBEsol, and also from where the other hybrid did, and corrected for its size, with r²SCAN+rVV10's changes of energy in a larger supercell of 96 atoms at four k-points", "program": "Our DFT code, after the semilocal runs in VASP 6.6.1, with our own scripts for the search, the relaxations and the size correction", "known_error": "As it's run here, against 31 measured levels of 4d and 5d metals on a site (21 in Si or Ge), this method was 0.17 eV off on average, or 13% of the gap (32% at worst), and mostly too high, where guessing mid-gap is 25% off. Any that it didn't find in the gap (6) count as at its edge. That passed our mark. It gave no value for 2 more. The tests of the method as it's run here weren't blind: the calculation, and our rules for which values count, were refined after results on those cases had been seen, though nothing was fitted to them."}, "values": {"host_band_gap_eV": 1.32, "stable_charges": [0, -1, -2], "further_charges_may_be_stable": true, "transition_levels": [{"charges": "0/-1", "above_valence_band_eV": null, "below_conduction_band_eV": null}, {"charges": "-1/-2", "above_valence_band_eV": 0.45, "below_conduction_band_eV": 0.87}], "capture_of_a_carrier": {"check_of_the_relaxation_energy": {"method": "r²SCAN+rVV10 in VASP, on its own structures, corrected for each cell's size", "in_the_first_supercell_at_one_k_point_eV": 0.03, "in_96_atoms_with_four_k_points_eV": 0.01}, "charge_before": -1, "captures": "electron", "zero_phonon_line_eV": 0.87, "relaxation_energy_eV": 0.02, "mean_phonon_energy_meV": null, "huang_rhys_factor": null, "classical_barrier_to_nonradiative_capture_eV": null, "emission_peak_if_radiative_eV": 0.85, "emission_width_at_300_K_eV": 0.08}}}}, "agreement": "The functionals r²SCAN+rVV10, HSE06 and DD-RSH-CAM agree that this defect can turn negative (an acceptor level), and that it is stable at a charge of 0, −1 and −2. A level counts here however deep it is, and needn't dope the crystal. Further charges may be stable in each. The one level that can be compared is (−1/−2): r²SCAN+rVV10, HSE06 and DD-RSH-CAM put it 43%, 32% and 34% of the way up their gaps, and differ by 11% of the gap. Levels that aren't settled in r²SCAN+rVV10, HSE06 and DD-RSH-CAM are left out of this comparison, and may differ more. These results aren't independent: the hybrids start from r²SCAN+rVV10's structures and spins, or from each other's, and try no other charge, and r²SCAN+rVV10 takes HSE06's band edges.", "formation_energy_from_the_elements_in_mid_gap": {"about": "The guest comes from its element at 0 K, and any atom that it replaces returns to its own, so no compound limits their chemical potentials. The Fermi level is in the middle of HSE06's gap, and each method has its own lowest charge there. The elements have r²SCAN's structures and magnetic orders in each method, but for weak moments and moves worth under 0.05 eV, and any change that r²SCAN found in a larger supercell is added in each. Unless it's noted otherwise, the r²SCAN and rev-vdW-DF2 values are VASP's, shifted by our DFT code's difference from it on single points in r²SCAN. The HSE06 value comes from the same code and supercells as its levels, with no dispersion forces. The rev-vdW-DF2 value comes from single points in VASP on r²SCAN's structures and spins, at each charge within 0.5 eV of the lowest in r²SCAN. HSE06's and rev-vdW-DF2's formation energies haven't been checked against measurements. HSE06's value rests on elemental Mo and Zr, and a hybrid is poorly suited to a metal with partly filled d bands.", "r²SCAN+rVV10": {"program": "VASP, shifted towards our DFT code", "charge": -2, "energy_eV": -1.36}, "HSE06": {"program": "our DFT code", "charge": -2, "energy_eV": -1.47, "by_charge_with_fermi_level_at_valence_band_top_eV": {"−1": -0.59, "−2": -0.18}}, "rev-vdW-DF2": {"program": "VASP, shifted towards our DFT code", "charge": -2, "energy_eV": -1.26}, "agreement": {"on_the_sign": "they agree", "spread_eV": 0.21, "spread_as_percent_of_the_mean_size": 15}}, "explaining_quantities": {"about": "These are for the first supercell, and the charges that came out stable, except those whose energy is only an estimate. Each functional relaxes from the last one's structure, and stops once it's predicted to gain under 8 meV more (16 in r²SCAN, after its first step), so distances may be a few hundredths of an Å off its own minimum, or still the last one's. One k-point can split bonds that should be equal, by as much as 6% for a soft centre in a narrow gap, and so a splitting of that size doesn't show a real distortion. A guest's move off its site may be false too. Orbitals are Kohn–Sham ones at the supercell's one k-point, which misses the band edges, and count from that functional's own valence-band top with no correction for the cell's charge, so they aren't transition levels. The nearest atoms needn't all be bonded.", "host_band_edges_on_r²SCAN+rVV10's_structure_with_the_mean_potentials_aligned": {"r²SCAN+rVV10": {"valence_band_top_eV": 0.0, "conduction_band_bottom_eV": 1.03}, "HSE06": {"valence_band_top_eV": -0.29, "conduction_band_bottom_eV": 1.14}}, "host_static_permittivity_in_r²SCAN_principal_values": [5.9, 14.9, 14.9], "r²SCAN+rVV10": {"moments_and_shares": "within VASP's atomic spheres", "nearest_atoms_of_the_replaced_atom_Å": {"S": [2.4, 2.4, 2.4, 2.4, 2.4, 2.4]}, "by_charge": {"-1": {"no_atom_moved_in_this_functional": true, "nearest_atoms_Å": {"S": [2.51, 2.51, 2.51, 2.51, 2.52, 2.52]}, "guest_off_its_site_Å": 0.0, "largest_move_of_a_host_atom_Å": 0.13, "the_cell's_moment_μB": 1, "moment_on_the_guest_μB": 0.07, "highest_filled_orbital": {"eV": -0.35, "percent_on_the_guest": 7}, "lowest_empty_orbital": {"eV": -0.16, "percent_on_the_guest": 9}}, "-2": {"no_atom_moved_in_this_functional": true, "nearest_atoms_Å": {"S": [2.51, 2.51, 2.51, 2.52, 2.52, 2.52]}, "guest_off_its_site_Å": 0.01, "largest_move_of_a_host_atom_Å": 0.12, "the_cell's_moment_μB": 0, "highest_filled_orbital": {"eV": -0.23, "percent_on_the_guest": 8}, "lowest_empty_orbital": {"eV": 1.17, "percent_on_the_guest": 0}}}}, "HSE06": {"moments_and_shares": "Hirshfeld's and Voronoi's, in our DFT code", "nearest_atoms_of_the_replaced_atom_Å": {"S": [2.39, 2.39, 2.39, 2.39, 2.39, 2.39]}, "by_charge": {"-1": {"no_atom_moved_in_this_functional": true, "nearest_atoms_Å": {"S": [2.5, 2.5, 2.5, 2.5, 2.51, 2.51]}, "guest_off_its_site_Å": 0.0, "largest_move_of_a_host_atom_Å": 0.13, "the_cell's_moment_μB": 1, "moment_on_the_guest_μB": 0.09, "highest_filled_orbital": {"eV": -0.44, "percent_on_the_guest": 7}, "lowest_empty_orbital": {"eV": 0.11, "percent_on_the_guest": 9}}, "-2": {"no_atom_moved_in_this_functional": true, "nearest_atoms_Å": {"S": [2.5, 2.5, 2.5, 2.5, 2.51, 2.51]}, "guest_off_its_site_Å": 0.01, "largest_move_of_a_host_atom_Å": 0.12, "the_cell's_moment_μB": 0, "highest_filled_orbital": {"eV": -0.31, "percent_on_the_guest": 8}, "lowest_empty_orbital": {"eV": 1.62, "percent_on_the_guest": 0}}}}, "DD-RSH-CAM": {"moments_and_shares": "Hirshfeld's and Voronoi's, in our DFT code", "nearest_atoms_of_the_replaced_atom_Å": {"S": [2.39, 2.39, 2.39, 2.39, 2.39, 2.39]}, "by_charge": {"-1": {"no_atom_moved_in_this_functional": true, "nearest_atoms_Å": {"S": [2.5, 2.5, 2.5, 2.5, 2.51, 2.51]}, "guest_off_its_site_Å": 0.0, "largest_move_of_a_host_atom_Å": 0.13, "the_cell's_moment_μB": 1, "moment_on_the_guest_μB": 0.08, "highest_filled_orbital": {"eV": -0.42, "percent_on_the_guest": 7}, "lowest_empty_orbital": {"eV": 0.16, "percent_on_the_guest": 9}}, "-2": {"no_atom_moved_in_this_functional": true, "nearest_atoms_Å": {"S": [2.5, 2.5, 2.5, 2.5, 2.51, 2.51]}, "guest_off_its_site_Å": 0.01, "largest_move_of_a_host_atom_Å": 0.12, "the_cell's_moment_μB": 0, "highest_filled_orbital": {"eV": -0.29, "percent_on_the_guest": 8}, "lowest_empty_orbital": {"eV": 1.62, "percent_on_the_guest": 0}}}}}, "structure": {"host": {"relaxed_in": "r²SCAN+rVV10", "relaxed_by": "our DFT code", "cell": {"a": 3.175, "c": 18.585}, "sites": [["Mo", "3a", 0, 0, 0], ["S", "3a", 0, 0, 0.2497], ["S", "3a", 0, 0, 0.417]], "starting_structure": "a measured one from the Crystallography Open Database"}, "defect_in_r²SCAN+rVV10": {"supercell_vectors_Å": [[6.351, -3.667, -6.195], [0.0, 7.333, -6.195], [6.351, 3.667, 6.195]], "the_16_nearest_atoms_from_the_guest_by_charge_Å": {"-1": [["S", -1.69, -0.97, -1.59], ["S", 1.69, -0.97, -1.59], ["S", -1.69, -0.97, 1.58], ["S", 1.69, -0.97, 1.58], ["S", 0.0, 1.96, -1.58], ["S", 0.0, 1.96, 1.59], ["Mo", -1.63, -2.78, -0.01], ["Mo", 1.63, -2.78, 0.0], ["Mo", 3.23, -0.02, 0.0], ["Mo", -3.23, -0.02, 0.0], ["Mo", 1.59, 2.81, 0.0], ["Mo", -1.59, 2.81, 0.0], ["S", 0.0, -3.65, 1.54], ["S", 0.0, -3.66, -1.55], ["S", -3.17, 1.84, 1.54], ["S", 3.17, 1.84, -1.54]], "-2": [["S", 1.68, -0.97, -1.6], ["S", -1.68, -0.97, 1.6], ["S", -1.68, -0.97, -1.6], ["S", 1.68, -0.97, 1.6], ["S", 0.0, 1.95, 1.6], ["S", 0.0, 1.94, -1.61], ["Mo", 3.22, -0.01, 0.0], ["Mo", 1.6, 2.79, -0.01], ["Mo", -1.6, 2.79, -0.01], ["Mo", -3.22, -0.01, 0.0], ["Mo", -1.62, -2.78, 0.0], ["Mo", 1.62, -2.78, -0.01], ["S", 0.0, -3.66, 1.54], ["S", 3.17, 1.83, 1.54], ["S", -3.17, 1.83, 1.54], ["S", 0.0, -3.66, -1.55]]}}}, "notes": {"on all the methods": ["Charges from +2 to −2 were calculated, in a supercell of 48 atoms whose images lie 9.6 Å apart. There, at one mean-value k-point, away from Γ, VASP relaxed 34 defect structures with PBEsol, and then, with r²SCAN+rVV10, the best at each charge that the defect held. A relaxation stops, often at its first step in the second functional, once it is predicted to gain under 4 meV more in the first or 8 meV in the second (16 after its first step), and that gain is counted. One that runs out of steps may have up to 50 meV left. The size correction (after Kumagai and Oba) uses a static permittivity of 5.9 to 14.9 by axis. That correction takes the crystal as uniform, and served for the search's comparisons of sites, structures and spins in PBEsol and r²SCAN+rVV10, and for relaxation energies. For the formation energies and levels it was then replaced, in each functional and supercell, by a like correction for a Gaussian charge in a stack of dielectric slabs, one for each layer, with 0.7 Å of vacuum between them and the same overall permittivities. That includes a dipole across the nearest gap between layers, whose size was matched to the far atoms' potentials. None of the tests against measurements used the slabs. Of the structures in PBEsol, 12 began from random distortions, at charges of 0, −1 and −2. Where PBEsol left other forms near the best there, the lowest few were relaxed in r²SCAN+rVV10 too. That stage found no clearly lower state that is counted.", "An electron that might trap itself beside it wasn't sought.", "Only the nearest neighbours are listed, so longer bonds may be left out.", "Every value leaves out spin–orbit coupling, which in r²SCAN+rVV10 narrows the host's gap by 0.03 eV (3%).", "The host was relaxed with its symmetry kept. On a coarser k-mesh that both codes took, VASP's gap with the supercell's PAW files differs from our DFT code's in HSE06 by +0.014 eV (+1.0%), and in DD-RSH-CAM by +0.005 eV (+0.4%).", "DD-RSH-CAM's share of exact exchange comes from the electronic permittivity in r²SCAN, and wasn't made self-consistent. Fitted to the screening in the random-phase approximation on r²SCAN's bands, its inverse range is 1.39 Å⁻¹.", "The search can still miss a lower structure. In 91 settled defects of a random sample, twelve further random starting structures at each charge that they held lowered the least energy at some Fermi level by over 0.1 eV in 11, in r²SCAN's first supercell. The median of those falls was 0.4 eV (17% of the gap), and the largest 1.9 eV. Counting unstable charges too, 27 of 424 states fell by over 0.1 eV. This record's values include no such further random structures.", "To scale any error here, 0.1 eV is 7% of this crystal's gap in HSE06. The tests and other runs of ours that the methods' notes cite mostly used earlier builds of the programs."], "on r²SCAN+rVV10": ["Aligned by the mean electrostatic potential, HSE06's valence-band top lies 0.29 eV below r²SCAN+rVV10's, and its conduction-band bottom 0.11 eV above r²SCAN+rVV10's, whose gap is 1.03 eV with the supercell's settings. Unless it is said below, a deep level stays put while those edges move, so its depth changes by that edge's shift.", "With r²SCAN+rVV10, VASP also relaxed the states that are stable or nearly so in a larger supercell, of 96 atoms whose images lie 12.7 Å apart, and corrected them likewise. That changed their energies by −0.02 eV at −1 and +0.06 eV at −2. In that cell they and the perfect crystal were last relaxed with four k-points in place of one, which by itself changed their energies by up to 0.03 eV. The results include those changes, while the structures and the relaxation that follows a capture are the first cell's. Any other charge takes the change of the nearest one that was repeated. Counting from the valence-band top, the first cell alone gave (0/−1) not settled; (−1/−2) at 0.53 eV.", "The level (0/−1) isn't given: a further hole may well be held like the one before it, but this method can't show how deeply. It isn't known whether the defect can turn positive.", "At a charge of −1, with one unpaired electron and 77% of the atoms' spin on six Mo and one Zr, it has 6 S at 2.51 Å, where Mo had 6 S at 2.40 Å. At a charge of −2, it has 6 S at 2.51 Å, where Mo had 6 S at 2.40 Å.", "At a charge of −1 the defect can capture an electron from the conduction-band bottom, which frees 0.82 eV. The atoms then move, by 0.4 amu^½ Å in mass-weighted distance, and give 0.03 eV to phonons, so the emission peaks at 0.79 eV. They relax too little within the cell for the phonons' energy to be told from noise, but by a classical estimate the band is 0.09 eV wide at half its height at 300 K. As it came, that energy is 37 meV, for a Huang–Rhys factor of 0.7, which is only for information. The two states' parabolas cross 6.0 eV up, which is the classical barrier to capture without light. Any error in HSE06's gap passes into these energies. This isn't the light of a transition within Zr's own d or f shells, which wasn't calculated. With so little relaxation the barrier can't be told from noise either. In our tests of an earlier version of this method in GaN, emission peaks were 0.15 to 0.9 eV too low, or 4 to 26% of its gap.", "Each layer's mean position in its plane was held, since in a supercell one defect can make whole layers slide, as it couldn't in a large crystal. Where Zr has a partly filled d or f shell, its levels are less sure, since r²SCAN misplaces such a shell.", "These further numbers aren't settled. By r²SCAN+rVV10's own states, at +2, +1, 0, −1 and −2, (0/−1) lies 0.35 eV inside the valence band. A carrier in a wide orbital is counted from its band edge there, and moves with it from r²SCAN to HSE06. The energy of so spread a hole depends on the cell. At its one k-point, the perfect crystal's highest filled level lies 0.52 eV below the valence-band top.", "These numbers aren't settled, and are only for information. With the Fermi level at the valence-band top, the formation energy came out at 1.80 eV or less at a charge of 0. A bound isn't a run's energy, but that of the next charge with a weakly bound carrier added.", "With the Fermi level at the valence-band top, the formation energy is 4.09 eV at a charge of +2 and 2.74 eV at +1. By these runs those charges are never stable, and in a larger cell the defect may not keep them.", "With the Fermi level less than 0.18 eV below the conduction-band bottom its energy is below zero, so it would form until it had pushed the Fermi level back.", "The chemical potentials rest on energies at 0 K in r²SCAN+rVV10, by our DFT code, of the elements, the host and any competing phases, each relaxed within its symmetry and searched for lower magnetic states in small cells. Those phases were picked from lists of known and predicted crystals by earlier calculations and learned potentials' estimates, so one may have been missed. Unmeasured cells that seem to be only the host with a little of the guest weren't counted.", "The formation energy depends only on the difference between the two chemical potentials, and other pairs may give the same."], "on HSE06": ["Our DFT code then relaxed the perfect cell and six of the defect's structures in HSE06, on the same lattice but without dispersion forces. The perfect cell's atoms moved by up to 0.02 Å, which gained 0.12 eV, and the defect's structures were given the same moves beforehand. The valence-band top and the gap of 1.30 eV are HSE06's by our DFT code for the crystal's own cell, whose atoms were relaxed likewise, but on a k-mesh and with its symmetry kept. That narrowed the gap by 0.13 eV.", "At each structure's end our DFT code searched for a lower electronic state, with the net spin free. The atoms were held in that search, so it can miss a state that is lower only once they have moved. At a charge of +2 the state that counts is that search's, with opposed moments and no net spin, and lies 0.03 eV below the state with no net spin from which the search began, which is part of its gain on relaxing. At a charge of 0 the state that counts is that search's, with opposed moments and no net spin, and lies 0.12 eV below the state with two unpaired electrons from which the search began, which is part of its gain on relaxing.", "With r²SCAN+rVV10, VASP also relaxed the states that are stable or nearly so in a larger supercell, of 96 atoms whose images lie 12.7 Å apart, and corrected them likewise. That changed their energies by −0.02 eV at −1 and +0.06 eV at −2. In that cell they and the perfect crystal were last relaxed with four k-points in place of one, which by itself changed their energies by up to 0.03 eV. HSE06 wasn't run in that cell, and its energies at those charges are given the same changes. Any other charge takes the change of the nearest one that was repeated.", "As the Fermi level rises through the gap, the defect's charge goes from 0 to −1, then −2. (0/−1) isn't settled: at a charge of 0, a further hole may well be held like the one before it, but this method can't show by how much. (−1/−2) lies 0.41 eV above the valence-band top and 0.88 eV below the conduction-band bottom. It isn't known whether the defect can turn positive.", "Counting from the valence-band top, the study from r²SCAN+rVV10's energies, in HSE06's gap of 1.43 eV on r²SCAN's structure, has (0/−1) not settled; (−1/−2) at 0.61 eV.", "At a charge of −1, with one unpaired electron and 59% of the atoms' spin on four Mo and one Zr, it has 6 S at 2.50 Å, where Mo had 6 S at 2.39 Å. At a charge of −2, it has 6 S at 2.50 Å, where Mo had 6 S at 2.39 Å.", "The defect's own relaxation in HSE06 gained 0.05 eV at +2, 0.02 eV at +1, 0.13 eV at 0, 0.00 eV at −1 and 0.00 eV at −2.", "At a charge of −1 the defect can capture an electron from the conduction-band bottom, which frees 0.88 eV. The atoms then move, by 0.4 amu^½ Å in mass-weighted distance, and give 0.02 eV to phonons, so the emission peaks at 0.86 eV. They relax too little within the cell for the phonons' energy to be told from noise, but by a classical estimate the band is 0.08 eV wide at half its height at 300 K. As it came, that energy is 41 meV, for a Huang–Rhys factor of 0.6, which is only for information. The two states' parabolas cross 7.9 eV up, which is the classical barrier to capture without light. Any error in HSE06's gap passes into these energies. This isn't the light of a transition within Zr's own d or f shells, which wasn't calculated. With so little relaxation the barrier can't be told from noise either. This hybrid's light, as it's calculated here, wasn't checked against measurement.", "Each layer's mean position in its plane was held, since in a supercell one defect can make whole layers slide, as it couldn't in a large crystal. Where Zr has a partly filled d or f shell, its levels are less sure, since its starting structures and spins come from semilocal functionals, and a hybrid too can misplace such a shell.", "These further numbers aren't settled. By HSE06's own states, at +2, +1, 0, −1 and −2, (0/−1) lies 0.09 eV inside the valence band."], "on DD-RSH-CAM": ["Our DFT code then relaxed the perfect cell and seven of the defect's structures in DD-RSH-CAM, on the same lattice but without dispersion forces. The perfect cell's atoms moved by up to 0.02 Å, which gained 0.13 eV, and the defect's structures were given the same moves beforehand. The valence-band top and the gap of 1.32 eV are DD-RSH-CAM's by our DFT code for the crystal's own cell, whose atoms were relaxed likewise, but on a k-mesh and with its symmetry kept. That narrowed the gap by 0.13 eV. DD-RSH-CAM's share of exact exchange falls from 100% at short range to 8% at long range, which is the inverse of the crystal's electronic permittivity, and is half way between at 0.3 Å. Where a band edge is made of d levels whose shell isn't full, DD-RSH-CAM's gap can be far too wide: by 1 to 3 eV in the monoxides from MnO to NiO (Liu et al., 2020, J. Phys.: Condens. Matter 32, 015502). In our tests it is 0.7 eV too wide in TiO₂, whose shell is empty, and in LiCoO₂, whose cobalt has no moment, it is 6.5 eV where HSE06 gives 4.2.", "At each structure's end our DFT code searched for a lower electronic state, with the net spin free. The atoms were held in that search, so it can miss a state that is lower only once they have moved. For the states that count it found none more than 0.03 eV lower.", "At a charge of 0 the defect was also relaxed from the structure and spin that it has in HSE06, which gave no clearly lower state that it holds tightly.", "With r²SCAN+rVV10, VASP also relaxed the states that are stable or nearly so in a larger supercell, of 96 atoms whose images lie 12.7 Å apart, and corrected them likewise. That changed their energies by −0.02 eV at −1 and +0.06 eV at −2. In that cell they and the perfect crystal were last relaxed with four k-points in place of one, which by itself changed their energies by up to 0.03 eV. DD-RSH-CAM wasn't run in that cell, and its energies at those charges are given the same changes. Any other charge takes the change of the nearest one that was repeated.", "As the Fermi level rises through the gap, the defect's charge goes from 0 to −1, then −2. (0/−1) isn't settled: at a charge of 0, a further hole may well be held like the one before it, but this method can't show by how much. (−1/−2) lies 0.45 eV above the valence-band top and 0.87 eV below the conduction-band bottom. It isn't known whether the defect can turn positive.", "Counting from the valence-band top, the study from r²SCAN+rVV10's energies, in HSE06's gap of 1.4 eV, has (0/−1) not settled; (−1/−2) at 0.61 eV. That puts (−1/−2) 0.82 eV below HSE06's conduction-band bottom.", "At a charge of −1, with one unpaired electron and 59% of the atoms' spin on four Mo and one Zr, it has 6 S at 2.50 Å, where Mo had 6 S at 2.39 Å. At a charge of −2, it has 6 S at 2.50 Å, where Mo had 6 S at 2.39 Å.", "The defect's own relaxation in DD-RSH-CAM gained 0.01 eV at +2, 0.01 eV at +1, 0.00 eV at 0, 0.00 eV at −1 and 0.00 eV at −2.", "At a charge of −1 the defect can capture an electron from the conduction-band bottom, which frees 0.87 eV. The atoms then move, by 0.4 amu^½ Å in mass-weighted distance, and give 0.02 eV to phonons, so the emission peaks at 0.85 eV. They relax too little within the cell for the phonons' energy to be told from noise, but by a classical estimate the band is 0.08 eV wide at half its height at 300 K. As it came, that energy is 42 meV, for a Huang–Rhys factor of 0.5, which is only for information. The two states' parabolas cross 8.4 eV up, which is the classical barrier to capture without light. Any error in DD-RSH-CAM's gap passes into these energies. This isn't the light of a transition within Zr's own d or f shells, which wasn't calculated. With so little relaxation the barrier can't be told from noise either. This hybrid's light, as it's calculated here, wasn't checked against measurement.", "Each layer's mean position in its plane was held, since in a supercell one defect can make whole layers slide, as it couldn't in a large crystal. Where Zr has a partly filled d or f shell, its levels are less sure, since its starting structures and spins come from semilocal functionals, and a hybrid too can misplace such a shell.", "These further numbers aren't settled. By DD-RSH-CAM's own states, at +2, +1, 0, −1 and −2, (0/−1) lies 0.05 eV inside the valence band."]}, "run_times": ["HSE06 single point, with a search for lower states, in our DFT code, 2 runs (48 atoms): 49 to 139 s each on 8 vCPUs (AMD EPYC, Intel Xeon).", "HSE06 relaxation, with a search for lower states, in our DFT code, 7 runs (48 atoms): 68 to 1,883 s each on 8 vCPUs (AMD EPYC, Intel Xeon).", "HSE06 band edges of the host in our DFT code (3 atoms): 7 s on 16 vCPUs (AMD EPYC).", "HSE06 relaxation of the host's own cell in our DFT code (3 atoms): 12 s on 8 vCPUs (AMD EPYC).", "HSE06 band edges of the host in our DFT code (3 atoms): 26 s on 8 vCPUs (Intel Xeon).", "DD-RSH-CAM single point, with a search for lower states, in our DFT code, 2 runs (48 atoms): 55 to 165 s each on 8 vCPUs (AMD EPYC).", "DD-RSH-CAM relaxation, with a search for lower states, in our DFT code, 8 runs (48 atoms): 103 to 3,044 s each on 8 vCPUs (AMD EPYC, Intel Xeon).", "DD-RSH-CAM band edges of the host in our DFT code (3 atoms): 7 s on 16 vCPUs (AMD EPYC).", "DD-RSH-CAM relaxation of the host's own cell in our DFT code (3 atoms): 15 s on 8 vCPUs (Intel Xeon).", "DD-RSH-CAM band edges of the host in our DFT code (3 atoms): 17 s on 8 vCPUs (Intel Xeon).", "HSE06 single point of a reference in our DFT code, 2 runs (1 to 2 atoms): 11 to 18 s each on 8 vCPUs (AMD EPYC).", "r²SCAN+rVV10 single point, with a search for lower states, in our DFT code, 3 runs (48 atoms): 50 to 101 s each on 8 vCPUs (AMD EPYC).", "r²SCAN+rVV10 single point of a reference in our DFT code, 2 runs (1 to 2 atoms): 4 to 15 s each on 8 vCPUs (AMD EPYC, Intel Xeon).", "G₀W₀ of the host in our DFT code (3 atoms): 116 s on 16 vCPUs (Intel Xeon).", "G₀W₀ of a doped supercell in our DFT code (48 atoms): 40 s on 16 vCPUs (AMD EPYC)."]}